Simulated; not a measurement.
{"formula": "CaFeZn2H8", "space_group": "P-3", "property": "spin–orbit splittings at the band edges", "method": {"name": "r²SCAN with spin–orbit coupling", "program": "dft", "known_error": "In our tests on 11 semiconductors with no atom heavier than tellurium, r²SCAN's split-off energies were typically 5% under the measured ones (in Carrier and Wei, arXiv:cond-mat/0403409), while its gaps are usually too narrow, and its spin splittings have had only one test against measurement (Sakano et al., arXiv:1205.3005)."}, "notes": ["The bands, and so the gap, were made self-consistent with spin–orbit coupling, with no atom moved.", "The crystal has an inversion, which with time reversal keeps every level twofold, so no band's spins are split.", "Coordinates of k are in the reciprocal axes of the conventional cell.", "The remaining notes are on the crystal's structure and ground state.", "The gap in r²SCAN is typically 20 to 30% too narrow, by our tests."], "values": {"r²SCAN_gap_without_the_coupling_eV": 2.14, "r²SCAN_gap_with_the_coupling_eV": 2.14, "valence_top_at": "near k = (0.44, −0.27, 0.49)", "conduction_bottom_at": "M", "valence_spin_splitting_meV": 0, "valence_spin_splitting_coefficient_α_eV_Å": 0, "conduction_spin_splitting_meV": 0, "conduction_spin_splitting_coefficient_α_eV_Å": 0}, "structure": {"cell": {"a": 4.348, "c": 6.076}, "sites": [["Ca", "1a", 0, 0, 0], ["Fe", "1b", 0, 0, 0.5], ["Zn", "2d", "1/3", "2/3", 0.3454], ["H", "2d", "1/3", "2/3", 0.0625], ["H", "6g", 0.069, 0.3124, 0.6569]], "relaxed_in": "r²SCAN", "starting_structure": "a calculated one from the Alexandria database"}, "ground_state": {"method": "r²SCAN", "program": "dft", "energy_above_hull_meV_per_atom": 42, "magnetic_order": "none"}, "notes_on_the_results": {"notes": ["Without the coupling, neither edge is a threefold level that lies clear of the other bands, so no split-off energy is given."]}, "run_times": {"this_property": ["r²SCAN+SOC single point with band energies (12 atoms, 81 k-points, with a search for the band edges over many further k-points): 6 s on 16 vCPUs (Intel Xeon)."]}}